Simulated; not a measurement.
{"formula": "Sr3Ge2As4", "space_group": "C2/c", "property": "electric field gradients and quadrupole couplings", "method": {"name": "r²SCAN+rVV10", "program": "dft", "known_error": "In our tests on 74 crystals, 83 quadrupole couplings of various elements lay typically 10% from the measured ones, and within 25% four times in five, though small ones can be far off."}, "notes": ["The gradients are for atoms at rest. Vzz is the tensor's principal value of largest size. A coupling is the size of eQVzz/h, for the isotope's tabulated quadrupole moment Q (Stone, IAEA, INDC(NDS)-0833, 2021). A site's number counts its element's sites in the structure's order."], "caution": "The crystal's structure or ground state is in some doubt; see the notes after the results.", "structure": {"cell": {"a": 9.316, "b": 16.998, "c": 7.413, "beta": 122.3}, "sites": [["Sr", "4e", 0, 0.0601, 0.25], ["Sr", "4e", 0, 0.5652, 0.25], ["Sr", "4e", 0, 0.815, 0.25], ["Ge", "8f", 0.1551, 0.3231, 0.3445], ["As", "8f", 0.2459, 0.196, 0.2728], ["As", "8f", 0.2495, 0.4377, 0.2499]], "relaxed_in": "r²SCAN+rVV10", "starting_structure": "a guess, made by putting other elements into another crystal's structure, and relaxing or resizing it with learned potentials"}, "values": {"sites": {"Sr1": {"Vzz_1e21_V_per_m2": -3.03, "asymmetry": 0.64, "isotope": "87Sr", "quadrupole_coupling_size_MHz": 22.3, "highest_NQR_line_MHz": 3.59}, "Sr2": {"Vzz_1e21_V_per_m2": -4.22, "asymmetry": 0.13, "isotope": "87Sr", "quadrupole_coupling_size_MHz": 31.1, "highest_NQR_line_MHz": 5.18}, "Sr3": {"Vzz_1e21_V_per_m2": 5.3, "asymmetry": 0.1, "isotope": "87Sr", "quadrupole_coupling_size_MHz": 39.1, "highest_NQR_line_MHz": 6.51}, "Ge": {"Vzz_1e21_V_per_m2": -5.67, "asymmetry": 0.64, "isotope": "73Ge", "quadrupole_coupling_size_MHz": 26.9, "highest_NQR_line_MHz": 4.32}, "As1": {"Vzz_1e21_V_per_m2": -20.6, "asymmetry": 0.29, "Vzz_axis": "at 90° to its shortest bond (to Ge)", "isotope": "75As", "quadrupole_coupling_size_MHz": 155, "highest_NQR_line_MHz": 78.4}, "As2": {"Vzz_1e21_V_per_m2": 21.6, "asymmetry": 0.04, "Vzz_axis": "towards a neighbouring Ge", "isotope": "75As", "quadrupole_coupling_size_MHz": 162, "highest_NQR_line_MHz": 81.1}}}, "ground_state": {"method": "r²SCAN+rVV10", "program": "dft", "energy_above_hull_meV_per_atom": 11, "magnetic_order": "none"}, "notes_on_the_results": {"notes": ["By Löwdin's projections, As1's p orbital along the axis of Vzz holds 1.52 electrons, and the two across it 1.15 each on average; As2's p orbital along the axis of Vzz holds 1.05 electrons, and the two across it 1.45 each on average. These counts move charge from anions to cations, so they compare only between sites with like neighbours, and to about 0.03 electron. In our tests such counts followed large changes of a gradient, but not always those of about 10%.", "The remaining notes are on the crystal's structure and ground state.", "The crystal lies 11 meV per atom above another structure of this formula, a measured one (COD 1528462) in space group P2_1/c.", "At its size, the gap in r²SCAN+rVV10 is typically 20 to 40% too narrow, by our tests, and can be under half the real one."]}, "run_times": {"this_property": ["r²SCAN+rVV10 single point with electric field gradients (18 atoms, 90 k-points): 17 s on 16 vCPUs (AMD EPYC).", "r²SCAN+rVV10 single point (18 atoms, 90 k-points): 26 s on 16 vCPUs (AMD EPYC).", "Together these used 11 vCPU-minutes."]}}